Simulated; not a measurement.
{"formula": "La2Ga2Se", "space_group": "R-3m", "property": "electric field gradients and quadrupole couplings", "method": {"name": "r²SCAN+rVV10", "program": "dft", "known_error": "In our tests on 74 crystals, 83 quadrupole couplings of various elements lay typically 10% from the measured ones, and within 25% four times in five, though small ones can be far off."}, "notes": ["The gradients are for atoms at rest. Vzz is the tensor's principal value of largest size. A coupling is the size of eQVzz/h, for the isotope's tabulated quadrupole moment Q (Stone, IAEA, INDC(NDS)-0833, 2021)."], "caution": "Some of these results are doubtful; see the notes after them.", "structure": {"cell": {"a": 4.277, "c": 24.224}, "sites": [["La", "6c", 0, 0, 0.4096], ["Ga", "6c", 0, 0, 0.1767], ["Se", "3a", 0, 0, 0]], "relaxed_in": "r²SCAN+rVV10", "starting_structure": "a calculated one from the Alexandria database"}, "values": {"sites": {"La": {"Vzz_1e21_V_per_m2": 2.41, "asymmetry": 0.0, "isotope": "139La", "quadrupole_coupling_size_MHz": 12.0, "highest_NQR_line_MHz": 2.57}, "Ga": {"Vzz_1e21_V_per_m2": -1.27, "asymmetry": 0.0, "Vzz_axis": "along c", "isotope": "69Ga", "quadrupole_coupling_size_MHz": 5.24, "highest_NQR_line_MHz": 2.62}, "Se": {"Vzz_1e21_V_per_m2": -1.29, "asymmetry": 0.0}}}, "ground_state": {"method": "r²SCAN+rVV10", "program": "dft", "energy_above_hull_meV_per_atom": 0, "magnetic_order": "none"}, "notes_on_the_results": {"notes": ["By Löwdin's projections, Ga's p orbital along the axis of Vzz holds 0.87 electrons, and the two across it 0.75 each on average. These counts move charge from anions to cations, so they compare only between sites with like neighbours, and to about 0.03 electron. In our tests an imbalance of under 0.2 electron followed the gradient poorly.", "At La and Se, a coarser mesh of k-points may change the gradient by up to a quarter, or by 0.04 × 10²¹ V/m² where it is small."]}, "run_times": {"this_property": ["r²SCAN+rVV10 single point with electric field gradients, 2 runs (5 atoms): 8 s (1,728 k-points) and 16 s (3,200 k-points) on 16 vCPUs (AMD EPYC).", "r²SCAN+rVV10 single point (5 atoms, 722 k-points): 15 s on 4 vCPUs (AMD EPYC).", "Together these used 7.4 vCPU-minutes."]}}